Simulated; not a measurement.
{"formula": "HfTiS4", "space_group": "C2/m", "property": "phonon spectrum", "method": {"name": "harmonic phonons by finite displacements in r²SCAN+rVV10", "program": "The DFT code for the forces and phonopy 4.13 for the interpolation, with our own scripts for the force constants and sums", "known_error": "In our tests of r²SCAN on insulators without moments, the highest optical frequency at Γ, without any longitudinal shift, was typically 1.3% from the measured one (91 crystals) and the entropy at 298 K 1.2% (62), with nine in ten within about 6 and 4%, but one soft polar mode was 30% too low."}, "notes": ["The force constants are from frozen waves at 6 distinct wavevectors, on a superlattice that is at least 7 Å across.", "The LO–TO splitting is from Born charges and ε∞ found by perturbation theory with r²SCAN.", "The optical frequencies at Γ are without the shift of the longitudinal modes.", "The sums over the modes are given whether or not the crystal survives to each temperature, and leave out anharmonicity and thermal expansion.", "An instability between the calculated wavevectors could be missed, as could a weak one to a uniform strain.", "The Debye temperature is that of a Debye spectrum with the same mean frequency, and can lie far from the usual one, which rests on the sound waves.", "The dispersion's lines are in the reciprocal axes of the conventional cell, and run from Γ up to the wave that doubles the primitive cell. A point with * is interpolated, which is least sure for the lowest branches, and can make a real mode imaginary. At ζ = 0 the longitudinal modes have their shift for that direction. On a superlattice under 10 Å across, a low mode with * can be off by half or more, as one was in our test of HfVGe.", "Wavevectors q are in the reciprocal axes of the conventional cell.", "The values leave out spin–orbit coupling."], "caution": "Some of these results are doubtful; see the notes after them.", "values": {"has_imaginary_modes": false, "highest_frequency_cm-1": 368, "optical_frequencies_at_gamma_cm-1": [39, 73, 122, 129, 200, 215, 230, 249, 271, 282, 292, 324, 328, 343, 353], "highest_longitudinal_frequency_at_gamma_cm-1": 363, "frequencies_at_zone_boundary_cm-1": {"q = (1, 0, 0)": [26, 28, 45, 52, 79, 127, 136, 207, 219, 227, 248, 268, 282, 290, 319, 338, 347, 368], "q = (1/2, 1/2, 1/2)": [40, 58, 77, 97, 166, 190, 204, 211, 228, 248, 269, 284, 287, 298, 323, 328, 341, 350], "q = (1, 0, 1/2)": [43, 62, 65, 77, 112, 134, 165, 208, 231, 251, 270, 275, 294, 313, 323, 330, 345, 357], "q = (0, 0, 1/2)": [50, 60, 67, 78, 115, 139, 166, 211, 230, 254, 266, 276, 287, 312, 326, 333, 335, 368], "q = (1/2, 1/2, 0)": [58, 62, 103, 149, 170, 212, 232, 235, 235, 260, 266, 272, 309, 313, 316, 318, 332, 345]}, "dispersion_cm-1": {"(ζ, 0, 0)": {"ζ = 0": [0, 0, 0, 39, 73, 122, 129, 201, 215, 230, 249, 271, 282, 292, 324, 329, 353, 363], "ζ = 1/4*": [11, 11, 20, 40, 74, 123, 130, 202, 215, 230, 249, 271, 282, 292, 324, 330, 352, 364], "ζ = 1/2*": [19, 20, 37, 42, 76, 125, 133, 204, 217, 229, 248, 270, 282, 291, 322, 333, 350, 366], "ζ = 3/4*": [24, 26, 44, 48, 78, 127, 135, 206, 218, 228, 248, 269, 282, 290, 320, 336, 348, 368], "ζ = 1": [26, 28, 45, 52, 79, 127, 136, 207, 219, 227, 248, 268, 282, 290, 319, 338, 347, 368]}, "(0, ζ, 0)": {"ζ = 0": [0, 0, 0, 73, 98, 129, 200, 200, 230, 249, 271, 282, 292, 324, 328, 334, 343, 353], "ζ = 1/4*": [52, 61, 90, 118, 165, 180, 206, 231, 239, 260, 262, 276, 300, 310, 317, 323, 334, 346], "ζ = 1/2*": [57, 62, 103, 149, 170, 212, 233, 233, 236, 260, 266, 272, 308, 313, 315, 320, 332, 345], "ζ = 3/4*": [57, 68, 94, 118, 169, 180, 211, 222, 245, 259, 266, 278, 301, 306, 315, 321, 330, 338], "ζ = 1": [26, 28, 45, 52, 79, 127, 136, 207, 219, 227, 248, 268, 282, 290, 319, 338, 347, 368]}, "(0, 0, ζ)": {"ζ = 0": [0, 0, 0, 39, 75, 122, 179, 215, 230, 249, 269, 271, 292, 312, 324, 331, 353, 360], "ζ = 1/8*": [19, 24, 43, 45, 76, 124, 178, 214, 230, 248, 267, 271, 294, 312, 321, 332, 351, 362], "ζ = 1/4*": [35, 42, 57, 75, 82, 129, 174, 214, 230, 249, 266, 269, 295, 313, 319, 331, 348, 366], "ζ = 3/8*": [46, 55, 65, 77, 106, 135, 169, 212, 229, 252, 267, 270, 292, 312, 323, 329, 342, 368], "ζ = 1/2": [50, 60, 67, 78, 115, 139, 166, 211, 230, 254, 266, 276, 287, 312, 326, 333, 335, 368]}}, "density_of_states": {"bin_width_cm-1": 20, "percent_of_modes": [0, 1, 7, 7, 5, 3, 2, 2, 5, 3, 7, 7, 6, 10, 8, 10, 11, 6, 0]}, "mean_frequency_cm-1": 222, "mean_frequency_by_element_cm-1": {"Hf": 109, "Ti": 189, "S": 258}, "debye_temperature_of_the_mean_frequency_K": 426, "widest_gap_cm-1": 0, "zero_point_energy_meV_per_atom": 41.3, "vibrational_free_energy_meV_per_atom": {"50 K": 41, "100 K": 38, "200 K": 23, "298 K": -2, "600 K": -119, "1000 K": -332}, "vibrational_entropy_J_per_K_mol_atoms": {"50 K": 3.0, "100 K": 8.6, "200 K": 19.8, "298 K": 28.3, "600 K": 44.7, "1000 K": 57.2}, "isochoric_heat_capacity_J_per_K_mol_atoms": {"50 K": 5.0, "100 K": 12.0, "200 K": 19.8, "298 K": 22.4, "600 K": 24.3, "1000 K": 24.7}, "isochoric_specific_heat_at_298_K_J_per_g_K": 0.378, "mean_on_site_force_constant_N_per_m": {"Hf": 192, "Ti": 131, "S": 135}, "rms_displacement_along_one_axis_at_298_K_Å": {"Hf": 0.094, "Ti": 0.123, "S": 0.087}, "rms_displacement_along_one_axis_at_0_K_Å": {"Hf": 0.035, "Ti": 0.053, "S": 0.049}, "rms_displacement_by_axis_at_298_K_Å": {"Hf": {"a": 0.115, "b": 0.073, "c": 0.09}, "Ti": {"a": 0.124, "b": 0.121, "c": 0.098}, "S": {"a": 0.089, "b": 0.081, "c": 0.088}}}, "structure": {"cell": {"a": 13.117, "b": 3.528, "c": 6.107, "beta": 117.63}, "sites": [["Hf", "2a", 0, 0, 0], ["Ti", "2d", 0, 0.5, 0.5], ["S", "4i", 0.1209, 0, 0.7768], ["S", "4i", 0.3764, 0, 0.6996]], "relaxed_in": "r²SCAN+rVV10", "starting_structure": "a calculated one from the Alexandria database"}, "ground_state": {"method": "r²SCAN+rVV10", "program": "dft", "energy_above_hull_meV_per_atom": 18, "magnetic_order": "none"}, "notes_on_the_results": {"notes": ["The zone's boundary is listed only where a wave doubles the cell. The softest mode there has 40% of its kinetic energy on Hf, 37% on Ti and 22% on S, and moves the atoms mostly along b. Ti moves furthest.", "The spectrum has no gap wider than 6 cm⁻¹.", "The displacements are rough, since they rest on long waves that slide layers, chains or molecules past one another.", "The remaining notes are on the crystal's structure and ground state.", "At its size, the gap in r²SCAN+rVV10 is typically 20 to 40% too narrow, by our tests, and can be under half the real one."]}, "run_times": {"this_property": ["r²SCAN+rVV10 single point (6 atoms, 480 k-points): 22 s on 4 vCPUs (AMD EPYC).", "r²SCAN+rVV10 single point, 57 runs: from 15 s (6 atoms, 480 k-points) to 39 s (12 atoms, 240 k-points) on 16 vCPUs (AMD EPYC), summing to 24 min.", "r²SCAN DFPT permittivity and Born charges with their ground state (6 atoms, 288 k-points, 1,296-point k-mesh for the density and further k-points of its own for the field's response): 64 s on 16 vCPUs (AMD EPYC).", "phonopy, phonon spectrum and thermal properties from given force constants (6 atoms): 2 s on 4 vCPUs (AMD EPYC).", "phonopy, phonon density of states from given force constants (6 atoms): 1 s on 4 vCPUs (AMD EPYC).", "phonopy, phonon dispersion from given force constants (6 atoms): 2 s on 4 vCPUs (AMD EPYC).", "Together these used 6.8 vCPU-hours."]}}